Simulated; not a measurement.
{"material": "amorphous SiO₂/largely crystalline HfO₂ with an oxide layer of 75% Ce and 25% Ta", "family": "dipole layers between amorphous silica and largely crystalline hafnia", "design": {"dopant": "Ce", "codopant": "Ta", "share": 25}, "added_cations_1e14_per_cm2": {"Ce": 5.44, "Ta": 1.81}, "method": "Learned potentials made this structure. NEP89 quenched the two films, and PET-MAD relaxed them, and then, with every mass set to 25 u, melted the middle of the stack at 5000 K, held it at 3200 K for 4.5 ps, cooled it to 1400 K in 9 ps and then to 100 K, and relaxed it. r²SCAN at 500 eV (PAW, Γ point, dipole correction) then relaxed it for up to 12 steps, towards 0.12 eV/Å. Atoms tagged 0 stayed where the potentials put them, and those tagged 2 moved as one body. The undoped stacks' and crystalline oxides' values were calculated beforehand in the DFT code, with the same PAW files. A threshold shift is the vacuum step of a blank, which is the same stack with a layer of HfO₂, less this stack's.", "check_against_measurements": "This method missed its check: for six elements, differences between mean shifts were 0.32 V off, where 0.25 was allowed and predicting no change gives 0.44. That supports a large change's direction, and not its size. The other quantities are unchecked. No measured shift was compared for Ce.", "limits": "There is no silicon channel, gate metal or fixed charge, and the layer was put at the interface by hand. The potentials have no explicit long-range electrostatics. PET-MAD's energies favour large dipoles more than r²SCAN's do, so it probably exaggerates differences between layers. The slab's free faces can set its gap. The melt's height is fixed by an assumed volume for each oxide, which the added thickness mostly repeats.", "note": "This is one small glass. Its step scatters from glass to glass by 0.6 to 1.2 V, depending on the layer, so only the mean of many is a prediction. A state's shares are as the DFT code divides it among the atoms, and another division would give other shares.", "zero_of_the_shifts": "The blank only adds HfO₂ to HfO₂, which should shift nothing, yet its vacuum step lies 0.26 ± 0.05 V from that of the stack with no layer, for an unknown cause. So the zero of these shifts is unsure by about that much, and those from the blank were mostly more negative than the measured ones.", "threshold_shift_of_all_cells_V": {"mean": -0.373, "standard_error": 0.055, "cells": 120, "mean_from_the_stack_with_no_layer": -0.098}, "r2SCAN": {"vacuum_step_hafnia_less_silica_eV": -1.301, "slab_gap_eV": 1.684, "highest_filled_state_shares": {"O": 0.95, "Si": 0.0, "Hf": 0.05, "Ce": 0.0, "Ta": 0.0}, "lowest_empty_state_shares": {"O": 0.04, "Si": 0.0, "Hf": 0.0, "Ce": 0.95, "Ta": 0.0}, "threshold_shift_V": 0.325, "largest_force_left_eV_per_angstrom": 0.079, "dopants": {"Ce": {"effective_coordination_number": 5.08, "oxygen_bond_angstrom": 2.234, "share_of_its_oxygens_on_Si": 0.38, "share_of_its_oxygens_on_Hf": 0.38}, "Ta": {"effective_coordination_number": 4.91, "oxygen_bond_angstrom": 1.928, "share_of_its_oxygens_on_Si": 0.2, "share_of_its_oxygens_on_Hf": 0.5}}, "Si_O_Si_bridges": 42, "oxygens_on_one_Si": 12, "O_O_bonds": 0}, "structure_from_the_learned_potentials": {"cell_angstrom": [10.5, 10.5, 30.0], "elements": "O O O O O O Si O Si Si Si O O O O O Si Si Si O O O O O O Si Si Si O O O Si O O O O Si O O O O Si O O O O Si Si O O Si Si O O Si O O O O O Si Si Si Si O O O Si O O O Si O O Hf O O Hf O Hf O O O Hf O Hf O O O O Hf O Hf Hf Hf Hf O O O O O O Hf O O O Hf O Hf O O O O Hf O O Hf Hf O O O Hf O O Hf O Hf O O O Hf Hf O O O Hf Hf O O O O Hf O O O O O Ce O O O Ce O Ce O O O Ce O Ta Ce O O O O O O Ta Ce", "tags": "1011100110110100010100100110001000010111100100001000111100111110010101012111221222212211122121112112112221111211222212122112211221112212211122211111111111111111111111111", "positions_angstrom": [[8.064, 2.63, 10.133], [5.072, 6.774, 6.738], [6.048, 5.792, 9.902], [8.098, 4.535, 11.983], [1.14, 8.245, 12.213], [7.881, 7.636, 6.401], [1.552, 8.604, 6.743], [5.233, 7.889, 11.159], [4.584, 5.104, 9.852], [4.148, 9.952, 6.576], [7.856, 9.505, 11.413], [3.72, 1.136, 10.651], [2.979, 3.093, 6.645], [1.755, 9.633, 15.172], [3.766, 5.393, 8.468], [9.77, 1.144, 8.833], [4.413, 2.364, 6.877], [0.643, 0.116, 14.532], [8.202, 1.289, 9.236], [4.816, 3.589, 10.378], [1.189, 4.68, 8.227], [5.832, 3.13, 6.569], [9.369, 9.636, 11.908], [2.469, 7.542, 7.608], [9.342, 5.638, 5.68], [0.695, 6.738, 11.867], [1.779, 8.512, 16.336], [9.357, 4.074, 6.126], [6.7, 7.83, 8.592], [0.802, 9.751, 7.607], [0.903, 6.59, 10.258], [0.252, 5.694, 9.088], [4.373, 0.968, 6.028], [9.897, 6.681, 8.088], [2.63, 5.498, 6.145], [7.71, 7.94, 10.9], [3.447, 0.871, 9.03], [6.883, 9.733, 12.694], [0.809, 9.962, 10.246], [3.076, 3.44, 12.261], [9.722, 6.508, 12.46], [7.42, 2.819, 6.849], [1.883, 1.278, 8.847], [6.052, 4.307, 16.674], [0.444, 3.66, 6.039], [4.423, 2.023, 8.465], [1.805, 4.212, 6.77], [0.62, 0.262, 8.846], [0.96, 0.244, 12.898], [3.784, 10.035, 8.168], [9.432, 7.019, 6.548], [6.34, 7.835, 7.015], [9.654, 10.093, 14.863], [9.702, 4.741, 9.882], [6.373, 7.385, 10.127], [3.531, 5.741, 10.898], [8.34, 2.939, 5.44], [7.462, 1.465, 7.782], [4.265, 5.592, 13.404], [5.271, 2.06, 12.61], [4.269, 2.478, 11.438], [8.754, 5.416, 13.2], [3.173, 5.127, 12.32], [3.541, 6.37, 7.193], [8.438, 3.956, 7.525], [7.654, 0.026, 10.114], [2.795, 9.296, 5.871], [9.013, 3.7, 10.906], [5.598, 9.187, 6.451], [7.624, 6.146, 14.124], [0.24, 7.899, 6.004], [0.462, 9.66, 11.791], [7.852, 3.06, 22.541], [3.564, 1.307, 20.877], [2.73, 6.537, 20.346], [8.263, 7.835, 16.531], [7.851, 10.061, 22.542], [4.013, 1.306, 23.039], [6.469, 10.378, 18.512], [1.348, 6.555, 24.134], [7.895, 1.308, 24.499], [10.38, 6.557, 22.74], [10.379, 3.057, 22.742], [7.63, 3.121, 20.44], [2.642, 4.806, 24.51], [1.348, 3.055, 24.134], [1.392, 8.132, 20.433], [3.922, 10.148, 18.925], [8.997, 1.356, 20.776], [7.895, 4.808, 24.497], [6.602, 3.055, 24.128], [3.805, 8.272, 20.968], [9.265, 4.806, 23.026], [2.649, 3.226, 20.48], [5.112, 1.282, 19.257], [7.564, 9.959, 20.34], [0.202, 1.306, 24.554], [3.864, 4.826, 20.903], [4.422, 9.27, 13.784], [5.455, 1.305, 24.56], [6.413, 1.272, 20.754], [0.999, 2.749, 19.455], [1.348, 10.055, 24.134], [0.201, 4.807, 24.556], [2.601, 6.559, 22.552], [6.542, 2.75, 18.613], [10.479, 4.794, 19.263], [9.263, 1.459, 17.239], [7.847, 2.996, 17.0], [10.378, 10.056, 22.743], [0.93, 10.465, 19.62], [8.972, 3.298, 18.901], [5.126, 10.056, 22.747], [6.602, 6.555, 24.127], [2.642, 1.309, 24.511], [5.455, 8.305, 24.559], [10.381, 8.402, 19.19], [9.265, 1.306, 23.027], [3.28, 8.427, 16.953], [2.6, 3.06, 22.551], [7.852, 6.56, 22.541], [5.216, 4.799, 18.566], [5.614, 6.889, 15.701], [2.643, 8.308, 24.508], [4.014, 8.306, 23.037], [8.991, 8.359, 20.898], [7.707, 6.573, 20.264], [5.455, 4.806, 24.559], [7.894, 8.307, 24.496], [1.428, 7.007, 15.774], [2.646, 9.869, 20.456], [10.101, 1.355, 19.071], [0.201, 8.305, 24.556], [5.126, 3.056, 22.747], [4.276, 6.575, 18.976], [6.602, 10.055, 24.129], [9.266, 8.306, 23.026], [4.334, 2.078, 15.318], [6.236, 9.647, 15.782], [6.557, 8.237, 20.085], [5.126, 6.555, 22.745], [4.013, 4.805, 23.038], [2.6, 10.062, 22.552], [4.042, 3.046, 18.987], [8.502, 4.768, 16.442], [1.634, 5.594, 12.607], [7.219, 1.668, 15.611], [5.634, 0.628, 14.279], [2.173, 4.341, 15.063], [9.386, 6.579, 19.067], [10.192, 2.927, 11.731], [5.15, 8.386, 17.91], [0.439, 4.293, 17.306], [0.799, 3.173, 13.541], [6.742, 6.329, 18.183], [0.82, 1.662, 14.981], [6.512, 4.836, 20.264], [5.563, 7.769, 13.354], [3.569, 4.909, 17.139], [7.347, 6.271, 16.232], [4.429, 4.066, 15.18], [1.545, 6.218, 18.547], [9.72, 4.437, 14.067], [1.376, 4.913, 20.691], [9.014, 4.774, 20.911], [8.995, 9.918, 18.864], [0.61, 8.848, 17.401], [1.781, 5.378, 16.689], [8.24, 10.102, 16.456]]}, "structure_after_r2SCAN": {"cell_angstrom": [10.5, 10.5, 30.0], "elements": "O O O O O O Si O Si Si Si O O O O O Si Si Si O O O O O O Si Si Si O O O Si O O O O Si O O O O Si O O O O Si Si O O Si Si O O Si O O O O O Si Si Si Si O O O Si O O O Si O O Hf O O Hf O Hf O O O Hf O Hf O O O O Hf O Hf Hf Hf Hf O O O O O O Hf O O O Hf O Hf O O O O Hf O O Hf Hf O O O Hf O O Hf O Hf O O O Hf Hf O O O Hf Hf O O O O Hf O O O O O Ce O O O Ce O Ce O O O Ce O Ta Ce O O O O O O Ta Ce", "tags": "1011100110110100010100100110001000010111100100001000111100111110010101012111221222212211122121112112112221111211222212122112211221112212211122211111111111111111111111111", "positions_angstrom": [[8.026, 2.628, 10.107], [5.072, 6.774, 6.738], [6.082, 5.771, 9.886], [8.107, 4.476, 11.93], [1.137, 8.252, 12.202], [7.881, 7.636, 6.401], [1.552, 8.604, 6.743], [5.29, 7.864, 11.148], [4.604, 5.116, 9.84], [4.148, 9.952, 6.576], [7.894, 9.48, 11.36], [3.749, 1.138, 10.655], [2.979, 3.093, 6.645], [1.925, 9.522, 14.94], [3.766, 5.393, 8.468], [9.77, 1.144, 8.833], [4.413, 2.364, 6.877], [0.798, 0.039, 14.408], [8.202, 1.289, 9.236], [4.835, 3.595, 10.362], [1.189, 4.68, 8.227], [5.832, 3.13, 6.569], [9.402, 9.682, 11.852], [2.469, 7.542, 7.608], [9.342, 5.638, 5.68], [0.713, 6.746, 11.838], [1.908, 8.339, 16.044], [9.357, 4.074, 6.126], [6.7, 7.83, 8.592], [0.802, 9.751, 7.607], [0.927, 6.591, 10.236], [0.252, 5.694, 9.088], [4.373, 0.968, 6.028], [9.897, 6.681, 8.088], [2.63, 5.498, 6.145], [7.776, 7.915, 10.856], [3.447, 0.871, 9.03], [6.925, 9.692, 12.64], [0.848, 9.905, 10.193], [2.985, 3.456, 12.118], [9.724, 6.5, 12.379], [7.42, 2.819, 6.849], [1.883, 1.278, 8.847], [6.206, 4.199, 16.389], [0.444, 3.66, 6.039], [4.423, 2.023, 8.465], [1.805, 4.212, 6.77], [0.62, 0.262, 8.846], [1.059, 0.278, 12.774], [3.784, 10.035, 8.168], [9.432, 7.019, 6.548], [6.34, 7.835, 7.015], [9.824, 9.959, 14.667], [9.693, 4.743, 9.858], [6.418, 7.361, 10.116], [3.561, 5.764, 10.888], [8.34, 2.939, 5.44], [7.462, 1.465, 7.782], [4.313, 5.506, 13.35], [5.133, 2.212, 12.714], [4.234, 2.516, 11.415], [8.817, 5.358, 13.097], [3.16, 5.129, 12.288], [3.541, 6.37, 7.193], [8.438, 3.956, 7.525], [7.649, 0.013, 10.089], [2.795, 9.296, 5.871], [9.027, 3.666, 10.846], [5.598, 9.187, 6.451], [7.656, 6.056, 14.003], [0.24, 7.899, 6.004], [0.491, 9.66, 11.732], [8.022, 2.903, 22.206], [3.734, 1.146, 20.541], [2.892, 6.39, 20.022], [8.418, 7.69, 16.364], [8.021, 9.904, 22.206], [4.183, 1.149, 22.703], [6.635, 10.216, 18.206], [1.518, 6.398, 23.798], [8.065, 1.151, 24.163], [10.55, 6.4, 22.404], [10.549, 2.9, 22.406], [7.793, 2.954, 20.125], [2.812, 4.649, 24.174], [1.518, 2.898, 23.799], [1.559, 7.978, 20.099], [4.074, 10.006, 18.581], [9.169, 1.199, 20.449], [8.065, 4.65, 24.161], [6.772, 2.897, 23.793], [3.97, 8.127, 20.622], [9.435, 4.649, 22.691], [2.802, 3.064, 20.152], [5.263, 1.131, 18.932], [7.722, 9.804, 20.031], [0.372, 1.148, 24.219], [4.036, 4.667, 20.546], [4.454, 9.186, 13.678], [5.625, 1.148, 24.224], [6.562, 1.116, 20.436], [1.15, 2.59, 19.146], [1.518, 9.897, 23.799], [0.371, 4.65, 24.22], [2.771, 6.402, 22.217], [6.698, 2.586, 18.304], [10.637, 4.632, 18.936], [9.399, 1.315, 16.923], [7.985, 2.852, 16.718], [10.548, 9.898, 22.408], [1.089, 10.298, 19.282], [9.13, 3.138, 18.579], [5.296, 9.898, 22.411], [6.772, 6.397, 23.792], [2.812, 1.152, 24.175], [5.625, 8.147, 24.224], [10.53, 8.25, 18.889], [9.435, 1.149, 22.691], [3.382, 8.236, 16.706], [2.77, 2.903, 22.216], [8.023, 6.402, 22.206], [5.344, 4.649, 18.316], [5.742, 6.846, 15.609], [2.813, 8.151, 24.173], [4.184, 8.148, 22.701], [9.164, 8.214, 20.573], [7.873, 6.406, 19.967], [5.625, 4.648, 24.224], [8.064, 8.15, 24.16], [1.59, 6.85, 15.424], [2.805, 9.717, 20.126], [10.266, 1.199, 18.745], [0.371, 8.147, 24.221], [5.296, 2.898, 22.411], [4.431, 6.421, 18.656], [6.772, 9.897, 23.793], [9.436, 8.148, 22.69], [4.424, 1.815, 15.398], [6.332, 9.464, 15.6], [6.734, 8.084, 19.796], [5.296, 6.397, 22.409], [4.183, 4.648, 22.702], [2.77, 9.904, 22.217], [4.194, 2.886, 18.665], [8.662, 4.646, 16.241], [1.646, 5.626, 12.589], [7.311, 1.542, 15.331], [5.673, 0.482, 14.154], [2.342, 4.148, 14.782], [9.557, 6.417, 18.769], [10.216, 2.866, 11.612], [5.294, 8.26, 17.606], [0.62, 4.137, 16.976], [0.837, 3.041, 13.429], [6.909, 6.156, 17.982], [0.968, 1.558, 14.924], [6.673, 4.657, 19.989], [5.607, 7.65, 13.35], [3.737, 4.738, 16.827], [7.492, 6.126, 16.075], [4.566, 3.756, 14.927], [1.717, 6.072, 18.213], [9.806, 4.381, 13.925], [1.546, 4.759, 20.351], [9.189, 4.605, 20.58], [9.148, 9.776, 18.542], [0.71, 8.656, 17.076], [1.956, 5.244, 16.398], [8.377, 9.941, 16.232]]}, "run_times": ["melt and quench of 2 cells with the learned potential PET-MAD, 64 runs (169 atoms): 2,068 to 5,326 s each on 4 vCPUs (AMD EPYC, Intel Xeon).", "r²SCAN relaxation, 127 runs (169 atoms): 461 to 5,617 s each on 16 vCPUs (AMD EPYC, Intel Xeon).", "HSE06 single point, 4 runs (169 atoms): 771 to 1,297 s each on 16 vCPUs (AMD EPYC, Intel Xeon)."]}